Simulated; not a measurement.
{"series": "addition to dangling bonds, as the site changes (reaction: GeCl₂(g) → GeCl₂*; crystal: Ge; face: (001)-2×1; cover of the other sites: none)", "what_changes": "the site", "about": "These values are gathered from the members' own records, and the series may have further members that aren't given here. A pair of members is compared in the methods that have both. The methods disagree on it if two put it in opposite orders, each by more than any stated margin, and it's otherwise too close to tell if one is within that margin. Signs are counted likewise. A percentage is null where the mean size is within the margin. Agreement between methods doesn't show that they're right.", "quantities": [{"quantity": "the reaction energy, in eV", "methods_and_checks": ["Plane-wave PAW DFT on slabs in the DFT code, with no zero-point terms. A learned potential proposed the structures, r²SCAN+rVV10 converged them, and any other method is a single point on those. This sort of step missed our check against measurements. Against the measured activation energy of acetylene's sticking on Si(001), with zero-point terms added and the lowest of our mechanisms, r²SCAN+rVV10 was 0.50 eV too low (311% of its size). On the same structures the error was 0.48 eV (302%) in HSE06-D3(BJ), 0.41 eV (255%) in rev-vdW-DF2, 0.01 eV (6%) in RPBE. An apparent activation energy of sticking is only a rough measure of the saddle's energy from the gas. RPBE has no dispersion term, so can put a state that dispersion binds, as it does a large adsorbed molecule, far too high. The methods' agreement is therefore also counted without it."], "members": [{"member": "at neighbouring atoms of two dimers in one row (bare Ge and bare Ge)", "r²SCAN+rVV10": -1.61, "HSE06-D3(BJ)": -1.66, "rev-vdW-DF2": -1.26, "RPBE": -0.66}, {"member": "at the two atoms of one dimer (bare Ge and bare Ge)", "r²SCAN+rVV10": -1.4, "HSE06-D3(BJ)": -1.44, "rev-vdW-DF2": -0.95, "RPBE": -0.41}], "agreement": {"margin": 0.03, "all methods but RPBE": {"on_each_member's_sign": {"agree": 2, "disagree": 0}, "on_each_pair's_order": {"agree": 1, "disagree": 0}}, "all methods": {"on_each_member's_sign": {"agree": 2, "disagree": 0}, "on_each_pair's_order": {"agree": 1, "disagree": 0}}, "HSE06-D3(BJ) against r²SCAN+rVV10": {"on_each_member's_sign": {"agree": 2, "disagree": 0}, "on_each_pair's_order": {"agree": 1, "disagree": 0}, "mean_difference": -0.045, "mean_absolute_difference_as_percent_of_the_mean_size": 3.0, "mean_absolute_difference_in_changes_between_members_as_percent_of_their_mean_size": 4.8}, "rev-vdW-DF2 against r²SCAN+rVV10": {"on_each_member's_sign": {"agree": 2, "disagree": 0}, "on_each_pair's_order": {"agree": 1, "disagree": 0}, "mean_difference": 0.4, "mean_absolute_difference_as_percent_of_the_mean_size": 26.6, "mean_absolute_difference_in_changes_between_members_as_percent_of_their_mean_size": 47.6}, "RPBE against r²SCAN+rVV10": {"on_each_member's_sign": {"agree": 2, "disagree": 0}, "on_each_pair's_order": {"agree": 1, "disagree": 0}, "mean_difference": 0.97, "mean_absolute_difference_as_percent_of_the_mean_size": 64.5, "mean_absolute_difference_in_changes_between_members_as_percent_of_their_mean_size": 19.0}}}]}